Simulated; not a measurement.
{"formula": "CdSe2O5", "space_group": "C2/c", "property": "Seebeck coefficient against doping and temperature", "of": {"carriers": "holes"}, "method": {"name": "Boltzmann equation at a constant relaxation time, on r²SCAN's bands with spin–orbit coupling", "program": "The DFT code and BoltzTraP2 26.3.1", "known_error": "In our only tests with gaps over 1 eV in r²SCAN, on three oxides and TiCoSb, whose gaps reach 2.2 eV, it fell short of all 14 measured coefficients, typically by a third."}, "notes": ["BoltzTraP2 interpolated the bands from 268 k-points that symmetry leaves distinct, and misses further points near the edges by about 1 meV.", "Each mass is that of one parabolic band with as many holes and the same conductivity or Seebeck coefficient.", "The values without an axis are for grains of all orientations side by side. In so low a symmetry the axes are the conductivity's principal ones, which are found anew at each doping and temperature.", "While one sign of carrier conducts, the coefficient depends on how the relaxation time changes with energy, and not on its length. The second set of values has scattering in proportion to the density of states, which in doped crystals missed measurements by more, nearly always falling short, and sometimes had the wrong sign.", "Doping only moves the Fermi level in the static crystal's bands, which is crude at 10²¹ per cm³. Phonon drag and polarons are left out, and whether the crystal can be so doped or so heated isn't calculated.", "The remaining notes are on the crystal's structure and ground state.", "The gap in r²SCAN is typically 20 to 30% too narrow, by our tests."], "caution": "Some of these results are doubtful; see the notes after them.", "structure": {"cell": {"a": 8.116, "b": 11.36, "c": 6.063, "beta": 119.63}, "sites": [["Cd", "4e", 0, 0.0869, 0.25], ["Se", "8f", 0.1449, 0.3576, 0.1197], ["O", "4e", 0, 0.4149, 0.25], ["O", "8f", 0.1596, 0.0657, 0.6826], ["O", "8f", 0.2002, 0.2212, 0.2302]], "relaxed_in": "r²SCAN", "starting_structure": "a measured one from the Crystallography Open Database"}, "values": {"net_doping_per_cm3": [1e+18, 1e+19, 1e+20, 1e+21], "seebeck_coefficient_microvolt_per_K": {"300 K": [707, 509, 312, 124], "600 K": [777, 578, 380, 186], "900 K": [813, 614, 416, 219]}, "seebeck_coefficient_with_scattering_by_density_of_states_microvolt_per_K": {"300 K": [650, 452, 259, 92], "600 K": [742, 544, 347, 160], "900 K": [799, 601, 403, 213]}, "seebeck_coefficient_by_axis_microvolt_per_K": {"best conducting": {"300 K": [709, 511, 314, 125], "600 K": [778, 580, 381, 186], "900 K": [816, 618, 420, 223]}, "second": {"300 K": [705, 507, 309, 119], "600 K": [770, 571, 373, 178], "900 K": [802, 603, 405, 207]}, "third": {"300 K": [705, 507, 312, 135], "600 K": [790, 592, 394, 202], "900 K": [827, 629, 431, 234]}}, "conductivity_over_relaxation_time_1e18_per_ohm_m_s": {"300 K": [0.011, 0.11, 1.1, 9.6], "600 K": [0.0082, 0.082, 0.81, 7.4], "900 K": [0.0065, 0.065, 0.65, 6.0]}, "conductivity_over_relaxation_time_by_axis_1e18_per_ohm_m_s": {"best conducting": {"300 K": [0.017, 0.17, 1.6, 15], "600 K": [0.013, 0.12, 1.2, 11], "900 K": [0.01, 0.1, 1.0, 9.3]}, "second": {"300 K": [0.012, 0.12, 1.2, 10], "600 K": [0.0088, 0.088, 0.87, 7.8], "900 K": [0.0067, 0.067, 0.66, 6.1]}, "third": {"300 K": [0.0042, 0.042, 0.41, 3.6], "600 K": [0.0033, 0.033, 0.33, 3.1], "900 K": [0.0028, 0.028, 0.28, 2.7]}}, "fermi_level_below_the_valence_band_top_eV": {"300 K": [-0.15, -0.09, -0.03, 0.05], "600 K": [-0.36, -0.24, -0.12, 0.01], "900 K": [-0.59, -0.41, -0.23, -0.04]}, "conductivity_mass_in_electron_masses": {"300 K": [2.6, 2.6, 2.6, 2.9], "600 K": [3.4, 3.4, 3.5, 3.8], "900 K": [4.3, 4.3, 4.4, 4.7]}, "seebeck_mass_in_electron_masses": {"300 K": [5.2, 5.2, 5.2, 4.7], "600 K": [4.5, 4.5, 4.5, 4.2], "900 K": [4.0, 4.0, 3.9, 3.8]}, "highest_power_factor_over_relaxation_time_1e10_W_per_m_K2_s": {"300 K": 16, "600 K": 25, "900 K": 29}, "doping_at_that_power_factor_per_cm3": {"300 K": 5e+20, "600 K": 1e+21, "900 K": 1e+21}, "seebeck_coefficient_at_that_power_factor_microvolt_per_K": {"300 K": 172, "600 K": 186, "900 K": 219}, "gap_of_these_bands_eV": 3.57}, "ground_state": {"method": "r²SCAN", "program": "dft", "energy_above_hull_meV_per_atom": 0, "magnetic_order": "none"}, "notes_on_the_results": {"notes": ["The bands have a gap of 3.57 eV, against a gap of 3.58 eV without spin–orbit coupling.", "Within 0.3 eV of their top, the valence bands have maxima at a point near k = (0.45, 0.02, 0.15) (2 valleys), at a point near k = (0.83, 0, −0.24) (2 valleys, 0.02 eV lower) and at the zone-boundary point k = (0.5, 0.5, 0) (one valley, 0.11 eV lower). Here k is in the reciprocal axes of the conventional cell. Valleys with a barrier of under 15 meV between them count as one.", "The highest power factor is sought among the dopings of 10¹⁷ to 10²¹ per cm³ that give the coefficient the carriers' own sign, and leave the Fermi level within 0.5 eV of the gap. At 600 and 900 K it is still rising at one of those limits."]}, "run_times": {"this_property": ["r²SCAN+SOC single point with band energies, 3 runs (16 atoms, 45 k-points): from 18 s (bands at 28 k-points) to 82 s (bands at 227 k-points) on 16 vCPUs (AMD EPYC), summing to 2.1 min.", "BoltzTraP2, band interpolation and Boltzmann transport (16 atoms, 11 bands, 268 irreducible k-points): 5 s on 4 vCPUs (AMD EPYC).", "BoltzTraP2, band interpolation and search for valleys (16 atoms, 11 bands, 268 irreducible k-points): 2 s on 4 vCPUs (AMD EPYC).", "Together these used 35 vCPU-minutes."]}}